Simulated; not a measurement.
{"formula": "Ba3As2S7", "space_group": "C2/c", "property": "relaxed structure and formation energy", "method": {"name": "r²SCAN+rVV10", "program": "dft"}, "notes": ["A learned potential took the relaxation's first steps, and DFT finished it. No distortion of lower symmetry was looked for, except any that an order of spins or orbitals brings, so the crystal may be unstable against one.", "The hull is built from a list of measured and predicted phases of these elements, in the same method. Most of those were relaxed by a learned potential and then loosely by DFT, which in a few left the potential's cell as it was.", "A label such as Ba1 counts that element's sites, in the structure's order.", "The formation energy is relative to bcc Ba, grey As and orthorhombic S₈.", "Our list of phases has no other structure of this formula, so none was compared.", "The gap in r²SCAN+rVV10 is typically 20 to 30% too narrow, by our tests."], "structure": {"cell": {"a": 18.323, "b": 12.146, "c": 13.07, "beta": 110.54}, "sites": [["Ba", "8f", 0.0964, 0.0055, 0.1698], ["Ba", "8f", 0.109, 0.495, 0.6811], ["Ba", "8f", 0.1309, 0.2594, 0.4415], ["As", "8f", 0.0779, 0.2886, 0.9143], ["As", "8f", 0.2206, 0.0168, 0.9831], ["S", "8f", 0.046, 0.25, 0.6179], ["S", "8f", 0.0544, 0.2592, 0.1788], ["S", "8f", 0.0756, 0.4749, 0.9136], ["S", "8f", 0.0875, -0.0024, 0.414], ["S", "8f", 0.1381, 0.2558, 0.1058], ["S", "8f", 0.2428, 0.0974, 0.6277], ["S", "8f", 0.2442, 0.1012, 0.3643]], "relaxed_in": "r²SCAN+rVV10", "before_relaxation": {"source": "a guess, made by putting other elements into another crystal's structure, and relaxing or resizing it with learned potentials", "space_group": "C2/c", "cell": {"a": 18.455, "b": 12.295, "c": 13.219, "beta": 110.36}, "sites": [["Ba", "8f", 0.0967, 0.0045, 0.1698], ["Ba", "8f", 0.11, 0.4982, 0.6807], ["Ba", "8f", 0.131, 0.261, 0.4421], ["As", "8f", 0.0729, 0.2903, 0.9129], ["As", "8f", 0.2187, 0.0142, 0.9817], ["S", "8f", 0.0508, 0.253, 0.6207], ["S", "8f", 0.0542, 0.2582, 0.1806], ["S", "8f", 0.0734, 0.4744, 0.913], ["S", "8f", 0.0868, 0.002, 0.414], ["S", "8f", 0.1331, 0.2541, 0.102], ["S", "8f", 0.2423, 0.0979, 0.6255], ["S", "8f", 0.2437, 0.1009, 0.3647]]}}, "values": {"formation_energy_eV_per_atom": -1.409, "energy_above_hull_meV_per_atom": 7, "cohesive_energy_eV_per_atom": 4.27, "band_gap_eV": 2.29, "gap_is_direct": false, "least_direct_gap_eV": 2.32, "density_g_per_cm3": 3.83, "volume_Å3_per_atom": 28.37, "magnetic_order": "none", "dimensions_of_bonding": 3, "is_polar": false, "nearest_neighbours_Å": {"S–S": 2.07, "As–S": 2.21, "Ba–S": 3.14}, "neighbours": {"Ba1 and Ba2": "8 S at 3.14 to 3.35 Å", "Ba3": "9 S at 3.20 to 3.36 Å", "As1 and As2": "3 S at 2.21 to 2.39 Å [AsS₃ trigonal pyramid]", "S1": "1 As at 2.21 Å and 3 Ba (1 at 3.19, 1 at 3.20 and 1 at 3.24 Å)", "S2": "1 S at 2.07 Å and 4 Ba at 3.14 to 3.22 Å", "S3, S4, S6 and S7": "1 As at 2.26 to 2.29 Å and 4 Ba at 3.16 to 3.36 Å", "S5": "1 S at 2.07 Å, 1 As at 2.39 Å (S–S–As 110°) and 2 Ba at 3.28 and 3.31 Å"}, "shortest_distances_of_other_pairs_Å": {"Ba–As": 3.69}, "lowest_mixture_of_other_formulas": [{"formula": "Ba3As2S8", "space_group": "P2_1/c", "share_of_atoms": 0.542, "formation_energy_eV_per_atom": -1.333, "structure_is_by_analogy": true}, {"formula": "Ba2As2S5", "space_group": "Pca2_1", "share_of_atoms": 0.375, "formation_energy_eV_per_atom": -1.307, "structure_is_from": "the Materials Project"}, {"formula": "BaS", "space_group": "Fm-3m", "share_of_atoms": 0.083, "formation_energy_eV_per_atom": -2.448, "structure_is_from": "the Materials Project"}], "energy_above_that_mixture_meV_per_atom": 7}, "notes_on_the_results": {"notes": ["Through their 8 S, Ba1 and Ba2 each share faces with 2 Ba, edges with 5 Ba and 2 As, and corners with 5 Ba and 3 As. Through its 9 S, Ba3 shares faces with 5 Ba and 1 As, edges with 3 Ba and 1 As, and corners with 4 Ba and 2 As. Through its 3 S, As1 shares edges with 2 Ba, and corners with 5 Ba. Through its 3 S, As2 shares a face with 1 Ba, edges with 3 Ba, and corners with 3 Ba.", "The relaxed crystal is itself among the listed phases, one built by analogy with a form of Ba₃Sb₂S₇.", "No moments survive from a start with parallel spins.", "The band gap is indirect, from a point near k = (0.17, 0, 0.39) to a point near k = (0.49, 0, −0.31). At their nearest, the two edges' k-points lie 0.22 Å⁻¹ apart. The least direct gap lies at a point near k = (0.32, 0, −0.37). Here k is in the reciprocal axes of the conventional cell."], "on_the_method": {"known_error": "On compounds with a large volume per atom in our tests, it missed measured formation enthalpies by 0.06 eV per atom and volumes by 1.7% on average. Its competing phases and elements may have used any of our builds. Put on one zero, their energies agreed within 0.13 meV per atom in nine of ten, but about one magnetic run in fifty ended in another state."}}, "run_times": {"relaxation_and_ground_state": ["The learned potential PET-MAD, first guess at the structure, which DFT may not use (48 atoms): 19 s on 4 vCPUs (AMD EPYC).", "r²SCAN+rVV10 single point, 2 runs (48 atoms): 20 s (30 k-points) and 23 s (9 k-points, spin-polarised) on 16 vCPUs (AMD EPYC).", "r²SCAN+rVV10 relaxation (48 atoms, 9 k-points, 7 steps): 24 s on 16 vCPUs (AMD EPYC).", "r²SCAN+rVV10 single point with band energies, 3 runs (48 atoms, 9 k-points): from 28 s to 41 s (both of those: bands at 33 k-points) on 16 vCPUs (AMD EPYC), summing to 1.7 min.", "Together these used 46 vCPU-minutes."]}}